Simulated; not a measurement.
{"formula": "CuCdCl4·4H2O", "space_group": "P-1", "property": "infrared spectrum", "method": {"name": "r²SCAN+rVV10, from the harmonic vibrations at Γ and the Born charges, with those charges from Berry phases, and with the electronic permittivity in HSE06", "program": "dft", "known_error": "In our tests of r²SCAN on 200 measured infrared and Raman lines of 41 crystals, half of the frequencies were within 1.6% and nine in ten within 7%, soft ones worst, but no intensity was compared with a measurement; none of those tests was on a magnet."}, "notes": ["In our tests HSE06's electronic permittivity was 5% below the measured one in MnO, and 7 to 25% below PBEsol+U's in four oxides.", "By symmetry, the optical modes are 24Ag, seen in Raman spectra alone; and 27Au, seen in infrared spectra alone.", "Only a few kinds of bond are examined in naming a mode's motion, so it may also stretch others.", "The lines are at their harmonic, transverse frequencies. Stability away from Γ wasn't calculated. Intensities are areas, averaged over directions and for a mole of the formula as it's written. A relative one has the largest as 100, and is null where symmetry forbids the line. Only the main shares of the kinetic energy are given.", "Harmonic stretches of bonds to H lie several per cent above the real ones.", "The remaining notes are on the crystal's structure and ground state.", "Without a U, the gap in r²SCAN+rVV10 of a compound with moments on an open d shell can be several times too narrow.", "r²SCAN+rVV10 can choose the wrong magnetic order, or give one to a crystal that really has none."], "caution": "Some of these results are doubtful; see the notes after them.", "values": {"infrared_active_lines": 27, "strongest_line_cm-1": 3286, "its_intensity_km_per_mol": 4661, "total_intensity_km_per_mol": 14971, "highest_polar_longitudinal_frequency_cm-1": 3674, "lines": [{"frequency_cm-1": 51, "symmetry": "Au", "relative_intensity": 0, "raman_active": false, "kinetic_energy": "Cd 39%, Cu 29%, Cl 20%"}, {"frequency_cm-1": 70, "symmetry": "Au", "relative_intensity": 0, "raman_active": false, "kinetic_energy": "Cl 36%, Cd 30%, Cu 21%"}, {"frequency_cm-1": 85, "symmetry": "Ag", "relative_intensity": null, "raman_active": true, "kinetic_energy": "Cl 81%, O 16%"}, {"frequency_cm-1": 97, "symmetry": "Au", "relative_intensity": 0, "raman_active": false, "kinetic_energy": "Cd 43%, Cl 22%, O 18%"}, {"frequency_cm-1": 103, "symmetry": "Ag", "relative_intensity": null, "raman_active": true, "kinetic_energy": "Cl 45%, O 45%"}, {"frequency_cm-1": 107, "symmetry": "Au", "relative_intensity": 3, "raman_active": false, "kinetic_energy": "Cl 46%, Cu 32%"}, {"frequency_cm-1": 127, "symmetry": "Ag", "relative_intensity": null, "raman_active": true, "kinetic_energy": "Cl 87%"}, {"frequency_cm-1": 133, "symmetry": "Au", "relative_intensity": 1, "raman_active": false, "kinetic_energy": "O 52%, Cl 17%, Cu 17%", "motion": "shifts H₂O groups"}, {"frequency_cm-1": 134, "symmetry": "Ag", "relative_intensity": null, "raman_active": true, "kinetic_energy": "Cl 85%"}, {"frequency_cm-1": 140, "symmetry": "Au", "relative_intensity": 1, "raman_active": false, "kinetic_energy": "Cl 58%, Cu 24%"}, {"frequency_cm-1": 151, "symmetry": "Ag", "relative_intensity": null, "raman_active": true, "kinetic_energy": "Cl 49%, O 44%"}, {"frequency_cm-1": 155, "symmetry": "Ag", "relative_intensity": null, "raman_active": true, "kinetic_energy": "O 60%, Cl 33%", "motion": "shifts H₂O groups"}, {"frequency_cm-1": 164, "symmetry": "Au", "relative_intensity": 3, "raman_active": false, "kinetic_energy": "Cl 39%, Cd 26%, O 22%"}, {"frequency_cm-1": 167, "symmetry": "Au", "relative_intensity": 0, "raman_active": false, "kinetic_energy": "Cl 44%, O 28%"}, {"frequency_cm-1": 183, "symmetry": "Au", "relative_intensity": 0, "raman_active": false, "kinetic_energy": "Cl 57%, O 17%"}, {"frequency_cm-1": 184, "symmetry": "Ag", "relative_intensity": null, "raman_active": true, "kinetic_energy": "O 67%, Cl 19%", "motion": "shifts H₂O groups"}, {"frequency_cm-1": 200, "symmetry": "Au", "relative_intensity": 2, "raman_active": false, "kinetic_energy": "Cl 40%, O 30%"}, {"frequency_cm-1": 203, "symmetry": "Ag", "relative_intensity": null, "raman_active": true, "kinetic_energy": "Cl 84%"}, {"frequency_cm-1": 210, "symmetry": "Au", "relative_intensity": 3, "raman_active": false, "kinetic_energy": "Cl 44%, O 33%"}, {"frequency_cm-1": 253, "symmetry": "Au", "relative_intensity": 3, "raman_active": false, "kinetic_energy": "O 66%, H 22%", "motion": "shifts H₂O groups"}, {"frequency_cm-1": 256, "symmetry": "Ag", "relative_intensity": null, "raman_active": true, "kinetic_energy": "Cl 89%"}, {"frequency_cm-1": 273, "symmetry": "Ag", "relative_intensity": null, "raman_active": true, "kinetic_energy": "O 78%", "motion": "shifts H₂O groups"}, {"frequency_cm-1": 274, "symmetry": "Au", "relative_intensity": 3, "raman_active": false, "kinetic_energy": "Cl 57%, Cu 41%"}, {"frequency_cm-1": 287, "symmetry": "Ag", "relative_intensity": null, "raman_active": true, "kinetic_energy": "O 72%, H 18%", "motion": "shifts H₂O groups"}, {"frequency_cm-1": 338, "symmetry": "Au", "relative_intensity": 0, "raman_active": false, "kinetic_energy": "O 66%, H 30%", "motion": "shifts H₂O groups"}, {"frequency_cm-1": 341, "symmetry": "Ag", "relative_intensity": null, "raman_active": true, "kinetic_energy": "H 77%, O 17%", "motion": "turns H₂O groups"}, {"frequency_cm-1": 373, "symmetry": "Au", "relative_intensity": 1, "raman_active": false, "kinetic_energy": "O 49%, H 46%"}, {"frequency_cm-1": 451, "symmetry": "Ag", "relative_intensity": null, "raman_active": true, "kinetic_energy": "O 85%", "motion": "shifts H₂O groups"}, {"frequency_cm-1": 516, "symmetry": "Au", "relative_intensity": 0, "raman_active": false, "kinetic_energy": "O 54%, H 24%, Cu 22%", "motion": "shifts H₂O groups"}, {"frequency_cm-1": 531, "symmetry": "Au", "relative_intensity": 1, "raman_active": false, "kinetic_energy": "H 83%", "motion": "turns H₂O groups"}, {"frequency_cm-1": 541, "symmetry": "Ag", "relative_intensity": null, "raman_active": true, "kinetic_energy": "H 95%", "motion": "turns H₂O groups"}, {"frequency_cm-1": 588, "symmetry": "Ag", "relative_intensity": null, "raman_active": true, "kinetic_energy": "H 90%", "motion": "turns H₂O groups"}, {"frequency_cm-1": 639, "symmetry": "Au", "relative_intensity": 15, "raman_active": false, "kinetic_energy": "H 86%", "motion": "turns H₂O groups"}, {"frequency_cm-1": 723, "symmetry": "Ag", "relative_intensity": null, "raman_active": true, "kinetic_energy": "H 93%", "motion": "turns H₂O groups"}, {"frequency_cm-1": 732, "symmetry": "Au", "relative_intensity": 2, "raman_active": false, "kinetic_energy": "H 96%", "motion": "turns H₂O groups"}, {"frequency_cm-1": 949, "symmetry": "Ag", "relative_intensity": null, "raman_active": true, "kinetic_energy": "H 97%", "motion": "turns H₂O groups"}, {"frequency_cm-1": 949, "symmetry": "Au", "relative_intensity": 15, "raman_active": false, "kinetic_energy": "H 93%", "motion": "turns H₂O groups"}, {"frequency_cm-1": 1002, "symmetry": "Au", "relative_intensity": 0, "raman_active": false, "kinetic_energy": "H 97%", "motion": "turns H₂O groups"}, {"frequency_cm-1": 1018, "symmetry": "Ag", "relative_intensity": null, "raman_active": true, "kinetic_energy": "H 96%", "motion": "turns H₂O groups"}, {"frequency_cm-1": 1594, "symmetry": "Ag", "relative_intensity": null, "raman_active": true, "kinetic_energy": "H 92%", "motion": "bends H₂O groups"}, {"frequency_cm-1": 1597, "symmetry": "Au", "relative_intensity": 15, "raman_active": false, "kinetic_energy": "H 92%", "motion": "bends H₂O groups"}, {"frequency_cm-1": 1637, "symmetry": "Au", "relative_intensity": 12, "raman_active": false, "kinetic_energy": "H 93%", "motion": "bends H₂O groups"}, {"frequency_cm-1": 1699, "symmetry": "Ag", "relative_intensity": null, "raman_active": true, "kinetic_energy": "H 94%", "motion": "bends H₂O groups"}, {"frequency_cm-1": 3152, "symmetry": "Ag", "relative_intensity": null, "raman_active": true, "kinetic_energy": "H 92%", "motion": "stretches O–H antisymmetrically"}, {"frequency_cm-1": 3178, "symmetry": "Au", "relative_intensity": 87, "raman_active": false, "kinetic_energy": "H 96%", "motion": "stretches O–H"}, {"frequency_cm-1": 3283, "symmetry": "Ag", "relative_intensity": null, "raman_active": true, "kinetic_energy": "H 95%", "motion": "stretches O–H"}, {"frequency_cm-1": 3286, "symmetry": "Au", "relative_intensity": 100, "raman_active": false, "kinetic_energy": "H 93%", "motion": "stretches O–H"}, {"frequency_cm-1": 3554, "symmetry": "Ag", "relative_intensity": null, "raman_active": true, "kinetic_energy": "H 95%", "motion": "stretches O–H"}, {"frequency_cm-1": 3562, "symmetry": "Au", "relative_intensity": 22, "raman_active": false, "kinetic_energy": "H 95%", "motion": "stretches O–H"}, {"frequency_cm-1": 3649, "symmetry": "Ag", "relative_intensity": null, "raman_active": true, "kinetic_energy": "H 94%", "motion": "stretches O–H"}, {"frequency_cm-1": 3658, "symmetry": "Au", "relative_intensity": 30, "raman_active": false, "kinetic_energy": "H 94%", "motion": "stretches O–H"}]}, "structure": {"cell": {"a": 3.864, "b": 6.946, "c": 8.583, "alpha": 87.95, "beta": 83.01, "gamma": 74.74}, "sites": [["Cu", "1a", 0, 0, 0], ["Cd", "1f", 0.5, 0, 0.5], ["O", "2i", 0.1288, 0.7186, 0.9551], ["O", "2i", 0.2679, 0.494, 0.2092], ["H", "2i", 0.1098, 0.4097, 0.2459], ["H", "2i", 0.1531, 0.6399, 0.0541], ["H", "2i", 0.3542, 0.6634, 0.8853], ["H", "2i", 0.278, 0.5694, 0.3016], ["Cl", "2i", 0.1277, 0.737, 0.53], ["Cl", "2i", 0.4345, 0.0595, 0.8063]], "relaxed_in": "r²SCAN+rVV10", "starting_structure": "a measured one from the Crystallography Open Database"}, "ground_state": {"method": "r²SCAN+rVV10", "program": "dft", "energy_above_hull_meV_per_atom": 0, "magnetic_order": "antiferromagnetic", "kind_of_order_is_decided_in_this_method": false}, "notes_on_the_results": {"notes": ["The second strongest line, at 3178 cm⁻¹, is 87% as strong as the strongest, so a small error could make them change places.", "The Born charges, as means over directions and each element's atoms, are 1.78 for Cu, 2.45 for Cd, −1.16 for O, 0.63 for H and −1.16 for Cl. A line's dipole needn't follow from the mean Born charges, since their principal values run from −1.44 to −0.75 for O, from 0.30 to 1.44 for H and from −1.69 to −0.49 for Cl.", "The remaining notes are on the crystal's structure and ground state.", "The magnetic order is undecided, since the lowest states are too close to rank with confidence.", "The gap depends on the order: in r²SCAN+rVV10 and on the same k-points, another state, with a net moment of 1.0 μB per formula unit, has a gap that is 0.07 eV narrower."]}, "run_times": {"this_property": ["r²SCAN+rVV10 finite-difference Γ-point phonons with their ground state (36 atoms, 64 k-points, spin-polarised): 20 min on 16 vCPUs (AMD EPYC).", "r²SCAN+rVV10 single point with Berry-phase polarisation, 55 runs (36 atoms, 160 k-points, spin-polarised): 27 s to 4.8 min each on 16 vCPUs, summing to 75 min.", "HSE06 single point (36 atoms, 20 k-points, spin-polarised): 46 s on 16 vCPUs (AMD EPYC).", "HSE06 DFPT permittivity and Born charges with their ground state (36 atoms, 20 k-points, further k-points of its own for the field's response, spin-polarised): 13 min on 32 vCPUs (AMD EPYC).", "Together these used 32 vCPU-hours."]}}